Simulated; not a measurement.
{"step": "SiCl4* → SiCl3* + Cl*", "covered_by": "O*, 22 in the cell, or 16.3 a nm²", "face": "Mo₃Si(110)", "about": "Part of a network of reactions for the thermal atomic layer deposition of Mo3Si on itself. The slab was cut from the crystal at rev-vdW-DF2's lattice (a = 4.891 Å), and is 6.7 Å thick, with its lowest 44% of atoms held and Si outermost. In rev-vdW-DF2 it had the lowest surface energy of 15 endings of 5 low-index faces that aren't polar, each in its smallest cell, at chemical potentials midway between those of the film's equilibria with its two neighbouring solids. In rev-vdW-DF2's tests of this slab with Cl, CO and an adatom, a finer k-mesh than the energies' moved an energy of adsorption by up to 0.008 eV (0.5%), a wider cell (where the site was the same) by 0.005 eV (0.3%), and more held layers by 0.05 eV (3.1%), where the percentages are of those energies' mean size.", "method": "Plane-wave PAW DFT in our DFT code. rev-vdW-DF2 made the structures and vibrations, from starts that learned potentials proposed, and r²SCAN+rVV10, optB88-vdW and RPBE are single points on those structures. optB88-vdW is close kin to rev-vdW-DF2, so their agreement shows little. RPBE has no dispersion, so it binds large fragments too weakly, to the slab and to each other. A star marks what is adsorbed. Energies are electronic, with no zero-point energy unless they say so. PET-MAD ran with D3 dispersion. The slab is Mo48Si24, with its lowest 32 atoms held, in a cell of 1.35 nm² by 25 Å, with a dipole correction. Its k-mesh is 2×2 shifted for structures and 3×3 shifted for energies, which are extrapolated from a Gaussian smearing of 0.2 eV. Each energy had a search for lower electronic states. rev-vdW-DF2's also tested for a magnet, and the other methods have spin only where it found one. In a bond or a structure the slab's atoms are marked (s) and the layer's (l), and z is from the slab's highest atom under the layer alone. Atoms count as bonded within 1.22 times the sum of their covalent radii plus 0.1 Å, and hollows of different stacking aren't told apart. Wavenumbers are with the slab held still, so by the reduced mass the stretch of a bond to one of its atoms is too low, by up to about half where that atom is much the lighter. The layer is held still too, so the stretch of a heavy atom's bond to one of its light atoms can be several times too low. The layer's copies are spectators, and whatever the equation names is added to them. Every structure has that same count, which stay whole on the slab but are arranged anew, and its energy is taken against the layer alone, as its own search arranged it, which needn't be the lowest way. What is added can squeeze the spectators into the rest of a small cell, which can cost more than on a wide face at this coverage. Only a metal atom that is added, bare or in a complex, may bond to spectators, and not if one of its ligands is their like. Any other bond to one counts as another species, and so as another step. Whether such a layer would form, or last at a process's temperature, isn't tested here. Each reactant and product is at its lowest found, in a cell of its own with the whole layer. But SiCl4* was sought by landing the free molecule, so a lower form may lie behind a barrier. A path may pass through such a form, and the values still count from the given one.", "the_layer_alone_in_rev-vdW-DF2": {"copies_by_their_bonds": {"O to 2 Mo and 1 Si": 15, "O to 1 Mo and 1 Si": 4, "O to 2 Si": 2, "O to 3 Mo and 1 Si": 1}, "copies_under_a_slab_atom": 1, "it_rebuilds_the_face": "It moves atoms of the slab by up to about 1.4 Å."}, "search": "The learned potential PET-MAD began 36 scans and 80 guesses with the bonds half made, tried tops in 144 further arrangements of the spectators, and refined the lowest. DFT tried 2 of its lowest paths, and a lower one may exist. Moves between sites, of the spectators too, are taken to be faster than the step.", "known_errors": ["Against 15 barriers of small molecules on Ru, Rh, Ir and NiAl, derived from measurements (three are those of functionals that match molecular beams, one of them RPBE), the mean absolute error was 0.41 eV (46% of the mean size) in rev-vdW-DF2, 0.50 (55%) in r²SCAN+rVV10, 0.35 (39%) in optB88-vdW and 0.16 (18%) in RPBE. On average rev-vdW-DF2 put the 7 from the gas 0.56 eV (77%) too low, the 5 splittings on the surface 0.29 eV (31%) too low and the 3 recombinations 0.28 eV (22%) too high. In rev-vdW-DF2, 29 differences between them of over 0.2 eV (0.87 on average) were 58% off, and 86% had the right sign. So rev-vdW-DF2 missed our pass mark (0.2 eV and 25%, with differences under 50% off and 85% right in sign). RPBE met it. Trends between faces are barely tested. No measured case had a halogen, a precursor or a large ligand, or was on Mo or a silicide.", "That check is of clean faces. Among spectators only two values were checked, water's binding among O on Ru and CO's barrier to burning among O on Rh (with 0.44 of a layer, against the measured 0.5), and the mean absolute error was 0.18 eV (20% of the mean size) in rev-vdW-DF2, 0.33 (37%) in r²SCAN+rVV10, 0.18 (21%) in optB88-vdW and 0.27 (30%) in RPBE. These are too few for a pass.", "A lower arrangement may exist. A fragment that is no step's reactant has seldom had such a start.", "Of 161 random states and tops on covered faces, a search twice as long from another seed found one lower by over 0.1 eV for 29 (18%), by 1.12 eV at most, and only a higher one for 25. It found one for 1 of the 2 that had none.", "In 14 random cases with no spin in the narrower cells, VASP's r²SCAN+rVV10 gave the saddles' heights over their two ends within 0.008 eV of this program's on average (1.0% of their mean size), and 0.04 eV at worst."], "outcome": "The top is a saddle that was converged on DFT's forces, with a negative curvature along its mode. DFT relaxations from its two sides gave the structures before and after it. Those could stop at 0.05 eV/Å, so either may be a shelf and no true minimum.", "top_above_the_free_molecule_eV": {"covered": {"r²SCAN+rVV10": 0.34, "optB88-vdW": 0.02, "RPBE": 1.2, "signs": "too near zero to tell"}, "clean": {"rev-vdW-DF2": -0.17, "r²SCAN+rVV10": -0.12, "optB88-vdW": -0.21, "RPBE": 0.92}}, "in_rev-vdW-DF2": {"apart": {}, "along_the_path": {"before": {"eV_against_the_top_on_the_structures_mesh": -0.81, "parting_Si2–Cl4_Å": 2.04, "bonded": "it lies clear of the slab"}, "top": {"eV_against_the_top_on_the_structures_mesh": 0.0, "parting_Si2–Cl4_Å": 2.88, "bonded": "Cl to 1 Si"}, "after": {"eV_against_the_top_on_the_structures_mesh": -0.09, "parting_Si2–Cl4_Å": 3.58, "bonded": "Cl to 1 Si"}}, "at_the_top": {"bonds_to_the_slab_Å": {"Cl4–Si(s)": [2.06]}, "own_bonds_Å": {"Cl1–Si2": 2.04, "Si2–Cl3": 2.03, "Si2–Cl5": 2.03}, "bader_charge_e": -0.37, "bader_charges_e": {"Cl1": -0.69, "Si2": 2.34, "Cl3": -0.67, "Cl4": -0.69, "Cl5": -0.67}, "work_function_eV": {"the_layer_alone": 6.2, "with_it": 5.37}, "moment_of_the_cell_μB": 0.6, "to_the_nearest_spectators_Å": ["Cl4–O(l) 2.96", "Cl3–O(l) 3.07", "Cl4–O(l) 3.07"], "structure_Å": "Cl1 0.00 0.00 5.22; Si2 0.62 0.11 3.28; Cl3 0.72 2.02 2.61; Cl4 -1.79 -0.91 2.08; Cl5 2.32 -0.95 2.95; Si(s) -1.95 -1.53 0.12; O(l) -3.20 -2.62 0.12; O(l) 0.94 3.57 -0.03; O(l) -0.52 -1.77 -0.58"}}, "notes": ["In rev-vdW-DF2 the reactant's state has a rearranged layer and slab, which by themselves lie 0.79 eV below those against which the top is taken. The path wasn't joined to it, so no energy or rate is taken from that state.", "On the clean face, the reactants are still whole on both sides of the saddle, so it only changes how they're bound."], "doubts": ["Some of these results are doubtful; see the notes after them."], "notes_on_the_results": {"doubts": ["The top, with the layer, moves an atom of the slab by about 1.42 Å, so it doesn't simply lie on the face as that was cut.", "Past the top one product has yet to bond to the surface. DFT didn't follow the rest of the way, so the barrier may be too low."]}, "run_times": ["a search for a fragment's layers with the learned potential PET-MAD (104 atoms): 3,660 s on 16 vCPUs (AMD EPYC).", "anneals by molecular dynamics, and relaxations with a learned potential, and not DFT (94 atoms): 89 s on one shared H100.", "relaxations with a learned potential, and not DFT (94 atoms): 2 s on one shared H100.", "rev-vdW-DF2 relaxation of a slab in our DFT code, 5 runs (94 atoms): 78 to 188 s each on 16 vCPUs (AMD EPYC, Intel Xeon).", "rev-vdW-DF2 single point on a slab in our DFT code, with a search for lower electronic states, 5 runs (94 to 99 atoms): 28 to 1,586 s each on 16 vCPUs (AMD EPYC, Intel Xeon).", "a search for a fragment's poses with the learned potential PET-MAD (77 atoms): 465 s on 16 vCPUs (AMD EPYC).", "a search for a step's saddles with the learned potential PET-MAD, 2 runs (77 to 99 atoms): 1,714 to 7,554 s each on 16 vCPUs (AMD EPYC, Intel Xeon).", "a search for a fragment's poses among spectators with the learned potential PET-MAD (99 atoms): 896 s on 16 vCPUs (AMD EPYC).", "rev-vdW-DF2 search for a saddle and its ends in our DFT code, with the learned potential PET-MAD choosing the steps, 2 runs (99 atoms): 3,825 to 7,088 s each on 16 vCPUs (Intel Xeon).", "r²SCAN+rVV10 single point on a slab in our DFT code, with a search for lower electronic states, 3 runs (94 to 99 atoms): 162 to 1,685 s each on 16 vCPUs (AMD EPYC, Intel Xeon).", "optB88-vdW single point on a slab in our DFT code, with a search for lower electronic states, 3 runs (94 to 99 atoms): 94 to 976 s each on 16 vCPUs (Intel Xeon).", "RPBE single point on a slab in our DFT code, with a search for lower electronic states, 3 runs (94 to 99 atoms): 142 to 777 s each on 16 vCPUs (Intel Xeon).", "rev-vdW-DF2 force constants of an adsorbate by finite differences in our DFT code, 2 runs (99 atoms): 690 to 1,584 s each on 16 vCPUs (Intel Xeon)."]}